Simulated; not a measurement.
{"formula": "TbBi2O4I", "space_group": "P4/mmm", "property": "large polarons", "method": {"name": "r²SCAN, by Fröhlich's model and Feynman's solution of it, from the band masses, the Born charges and the vibrations at Γ", "program": "our DFT code", "known_error": "In our tests on six simple semiconductors and halides, the electrons' coupling lay within 20% of the value that follows from measurements in five (listed by Devreese, arXiv:cond-mat/0004497) and was half of it in CuCl (whose measured phonon we took from memory), and holes, edges of d or f bands and compounds of Pb, Bi or Po weren't tested; none of those tests used our PAW files with 4f in the core."}, "notes": ["Spin–orbit coupling is left out. Where an edge is made of the levels of Bi or I, other than s levels, it can change that carrier's mass severalfold, and the other values change with the mass.", "With 4f held in the core, the band edges are those of the other electrons, and the real crystal may have a 4f level between them.", "Masses are in electron masses, at the polar phonons' energy from each band edge, and α is the Fröhlich coupling. The model leaves out short-range forces, which can trap a carrier whatever its α.", "The remaining notes are on the crystal's structure and ground state.", "Tb is calculated as trivalent, with its 4f electrons held in the core, so their moment and levels are left out. Its PAW file is pslibrary's, regenerated with an added f projector that was set by agreement with VASP.", "Tb's filled 4f level can really lie above the anions' bands, and narrow the gap greatly.", "The gap in r²SCAN is typically 20 to 30% too narrow, by our tests."], "values": {"electron_frohlich_coupling": 1.23, "electron_polaron_binding_meV": 51, "electron_polaron_mass_m_e": 0.3, "hole_frohlich_coupling": 2.96, "hole_polaron_binding_meV": 121, "hole_polaron_mass_m_e": 2.3, "mean_longitudinal_polar_phonon_meV": 41}, "structure": {"cell": {"a": 3.918, "c": 9.684}, "sites": [["Tb", "1a", 0, 0, 0], ["Bi", "2h", 0.5, 0.5, 0.2549], ["O", "4i", 0, 0.5, 0.1426], ["I", "1b", 0, 0, 0.5]], "relaxed_in": "r²SCAN", "starting_structure": "a measured one from the Crystallography Open Database"}, "ground_state": {"method": "r²SCAN", "program": "our DFT code", "energy_above_hull_meV_per_atom": 0, "magnetic_order_without_4f_moments": "none"}, "notes_on_the_results": {"notes": ["ε∞ is 5.97 and ε₀ is 25.5, and 1/ε∞ − 1/ε₀, as a mean over directions, is 0.128. The longitudinal polar modes that screen most lie between 10 and 64 meV. One mean stands for them only roughly.", "Electrons, at Γ: the conductivity mass is 0.24, and α uses ⟨√m⟩² = 0.24. Summed over the polar modes, α is 1.23, and with a mean phonon of 41 meV the length √(ħ/2mω) is 19.6 Å. The polaron is bound by 50.9 meV, and its mass is 0.30.", "Holes, at X: the conductivity mass is 0.72, and α uses ⟨√m⟩² = 1.3. Summed over the polar modes, α is 2.96, and with a mean phonon of 39 meV the length √(ħ/2mω) is 8.5 Å. The polaron is bound by 121 meV, and its mass is 2.3. With the band's anisotropy, the coupling adds to the polaron's mass, to first order, as α = 5.06 would in a round band. By direction and band, the masses run from about 0.24 to 76 or more, so one mass stands for them only roughly. The band is no ellipsoid, and by a rough estimate its warping could change the polaron's mass by a tenth to a fifth.", "Each band within 0.12 eV of an edge is calculated out to 0.4 Å⁻¹ from it, and interpolated smoothly between the calculated directions. The conductivity mass is from the carriers' mean squared speed in those bands, by Boltzmann's weights. Their kT is set to two fifths of the phonons' energy, so that a parabolic band's current would be carried at that energy.", "For the coupling and the range of masses, a band is taken as a parabola in each direction, which understates α and the polaron's mass where it flattens further out. Where it doesn't reach the phonons' energy, the parabola is fitted where it comes nearest to that, and is rough. In the coupling, a split-off band counts by its Boltzmann factor at 300 K, or is left out if it's over 0.04 eV away and flat in some direction. A polaron's mass is the conductivity mass times the factor that Feynman's whole solution gives for the ellipsoid that best fits its band."]}, "run_times": {"this_property": ["Our DFT code, r²SCAN DFPT Γ-point phonons, permittivity and Born charges with their ground state (8 atoms, 100 k-points, 400-point k-mesh for the field's response in a reduced basis, 864-point k-mesh for the sum of the electric susceptibility): 2.4 min on 16 vCPUs (AMD EPYC).", "Our DFT code, r²SCAN single point with band energies, 2 runs (8 atoms, 64 k-points): 11 s (bands at 49 k-points) and 11 s (bands at 56 k-points) on 4 vCPUs (AMD EPYC).", "Our DFT code, r²SCAN single point with band energies (8 atoms, 64 k-points, bands at 169 k-points): 8 s on 16 vCPUs (Intel Xeon).", "Together these used 42 vCPU-minutes."]}}